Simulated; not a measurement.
{"formula": "BaLaAu2", "space_group": "Pmn2_1", "property": "orbital make-up of the electronic states", "method": {"name": "r²SCAN, with Löwdin's projections of the states", "program": "our DFT code", "known_error": "In our tests on 61 crystals, our DFT code and VASP agreed within 0.05 eV on a centre and 1 point on a share nine times in ten, but another choice of orbitals often changes a share by 10 to 60% of itself, and typically moves a centre by 0.1 eV, or by 0.3 for an early metal's d and 0.7 for a metal's p."}, "notes": ["Our DFT code projects the states on free atoms' orbitals, made orthogonal by Löwdin's method, and our own script averages over energy, so counts and shares are approximate.", "A shell's centre is the mean energy of the middle 80% of its filled states, over all its element's atoms, and its marks are the means around their 10% and 90% points. Its count includes its share of the bonds, so a formally empty shell has one too.", "Energies are from the Fermi level, and states are counted down to −12 eV, or −17 for Ba 5p and La 5d. A shell may have gaps between its marks, so its centre is a mean and needn't be a level. Weight in a distant band can pull a mark far out, and the centre too.", "Densities of states are of both spins, and are converged to about 5%, except beside narrow peaks and in dips. Those at the Fermi level are averaged over about 0.1 eV, so beside a steep edge they take in its tail.", "The rest of the states lies in shells that aren't named, such as most elements' outer s, or in no orbital, as between the atoms. Most metals' empty p shells aren't projected on, so their neighbours' counts and shares take in part of that weight.", "The empty d shell of Ba is projected on for the shares, and not for the counts.", "The d shells of Ba and La are wide enough to take in part of the neighbours' states, so their weight in the filled states and at the Fermi level can be too high.", "The f shell of La is empty in the free atom, so its count is mixed in from other states, and its weight in the filled states and at the Fermi level depends much on the projection.", "These states are calculated without spin–orbit coupling, which would split Au 5d and Ba 5p."], "structure": {"cell": {"a": 5.017, "b": 7.997, "c": 6.051}, "sites": [["Ba", "2a", 0, 0.0608, 0], ["La", "2a", 0, 0.5579, 0.1994], ["Au", "2a", 0, 0.2441, 0.5027], ["Au", "2a", 0, 0.6801, 0.6939]], "relaxed_in": "r²SCAN", "starting_structure": "a calculated one from the Open Quantum Materials Database"}, "values": {"filled_shells": {"Ba 5p": {"electrons_per_atom": 6.0, "centre_eV": -14.14, "lower_mark_eV": -14.5, "upper_mark_eV": -13.9}, "La 5d": {"electrons_per_atom": 2.3, "centre_eV": -2.32, "lower_mark_eV": -5.5, "upper_mark_eV": -0.2}, "La 4f": {"electrons_per_atom": 0.2, "centre_eV": -2.62, "lower_mark_eV": -5.3, "upper_mark_eV": -0.1}, "Au 5d": {"electrons_per_atom": 9.7, "centre_eV": -4.83, "lower_mark_eV": -5.5, "upper_mark_eV": -4.2}}, "states_at_the_fermi_level_per_eV_per_atom": 0.84, "mean_states_per_eV_per_atom_in_ranges_from_the_fermi_level": {"−1.5 to 0 eV": 0.5, "−0.3 to 0 eV": 0.73, "0 to 0.3 eV": 0.81, "0 to 1.5 eV": 1.09}, "shares_at_the_fermi_level_percent": {"La 5d": 42, "Ba 5d": 27, "La 4f": 4, "Au 5d": 3, "the rest": 24}, "states_at_the_fermi_level_per_eV_per_atom_of_its_element": {"Ba 5d": 0.92, "La 5d": 1.41, "La 4f": 0.14, "Au 5d": 0.052}}, "ground_state": {"method": "r²SCAN", "program": "our DFT code", "energy_above_hull_meV_per_atom": 22, "magnetic_order": "none"}, "notes_on_the_results": {"notes": ["Within 1.5 eV of the Fermi level the density of states, per eV and atom and averaged over about 0.1 eV, is highest (2.16) at the upper end of that range. Within 1.5 eV of the Fermi level it is lowest (0.046) at the lower end of that range."]}, "run_times": {"this_property": ["Our DFT code, r²SCAN single point with density of states, 2 runs (8 atoms, 210 k-points, 1,287-point k-mesh for the density of states): 35 to 36 s each on 16 vCPUs (AMD EPYC).", "Of these, the runs added for the analysis of the shells (methods run: r²SCAN) used 9.6 vCPU-minutes.", "Of these, the runs added for the analysis of the Fermi level (methods run: r²SCAN) used 9.3 vCPU-minutes.", "A calculation may also rest on runs that weren't added for it."]}}